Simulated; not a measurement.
{"formula": "SnO2", "space_group": "P4_2/mnm", "property": "relaxed structure and ground state", "method": {"name": "r²SCAN", "program": "ABINIT 10.8.3", "in_general": "The crystal is relaxed with density functional theory in ABINIT, a plane-wave PAW code, using r²SCAN, a meta-GGA functional, with spin. DFT starts from a learned potential's guess (PET-MAD or PET-OMat) where that lies near the starting structure, and from the starting structure too where the guess goes far. A few collinear magnetic orders are tried wherever a moment survives, and the relaxation keeps the starting symmetry unless such an order lowers it. All this is at 0 K, for perfectly ordered crystals, without zero-point energy, spin–orbit coupling, a Hubbard U or long-range dispersion forces. ABINIT's PAW files are the JTH set, which was made with PBE.", "caveats": ["With this program's PAW files, the formation energies of some oxides, nitrides and fluorides lay 0.04 to 0.07 eV per atom from another program's in tests."]}, "structure": {"cell": {"a": 4.757, "c": 3.199}, "sites": [["Sn", "2a", 0, 0, 0], ["O", "4f", 0.3059, 0.3059, 0]], "relaxed_in": "r²SCAN", "starting_structure": "a measured one from the Crystallography Open Database", "before_relaxation": {"space_group": "P4_2/mnm", "cell": {"a": 4.737, "c": 3.186}, "sites": [["Sn", "2a", 0, 0, 0], ["O", "4f", 0.3056, 0.3056, 0]]}}, "values": {"volume_Å3_per_atom": 12.07, "density_g_per_cm3": 6.91, "formation_energy_eV_per_atom": -1.871, "band_gap_eV": 1.78, "least_direct_gap_eV": 1.78, "magnetic_order": "none"}, "measured": ["Measured at an unlisted temperature: a = 4.737 Å and c = 3.186 Å (Bolzan et al., Acta Crystallographica B, 1997; COD 2101853). The relaxed volume is 1.3% larger. In the measured cell, the relaxed fractional coordinates put every atom within 0.01 Å of its measured place."], "notes_on_the_results": {"notes": ["Relaxed SnO₂: space group P4_2/mnm, 6 atoms in the primitive cell, 12.07 Å³ per atom, 6.91 g/cm³", "Neighbours: Sn has 6 O at 2.06 Å [SnO₆ octahedron, angles 78 to 102°]. O has 3 Sn at 2.06 Å. The shortest Sn–Sn distance is 3.20 Å.", "Formation energy: −1.871 eV per atom, from grey Sn (space group Fd-3m) and O₂ molecules.", "Magnetism: no moments survive from a start with parallel spins.", "Band gap (r²SCAN): 1.78 eV, direct, at Γ."]}, "run_times": {"this_calculation": ["ABINIT, r²SCAN single point, 2 runs (6 atoms): 50 s (72 k-points, spin-polarised, light settings) and 57 s (300 k-points) on 16 vCPUs (AMD EPYC).", "The learned potential PET-OMat, finite-difference Hessian to precondition DFT's relaxation (6 atoms): 8 s on 4 vCPUs (AMD EPYC).", "ABINIT, r²SCAN relaxation (6 atoms, 72 k-points, 2 steps): 62 s on 16 vCPUs (AMD EPYC).", "ABINIT, r²SCAN single point with band energies (6 atoms, 175 k-points, bands at 96 k-points): 72 s on 16 vCPUs (AMD EPYC).", "Together these used 65 vCPU-minutes."]}}